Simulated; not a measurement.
{"formula": "MgZn2MoN4", "space_group": "I-42m", "property": "elastic stiffness", "method": {"name": "r²SCAN, from the stresses under strains of about 1% with the atoms relaxed, at 0 K", "program": "dft", "known_error": "In our tests of r²SCAN on semiconductors and insulators without moments, the bulk modulus was typically 6% from the measured one (167 crystals), and the shear modulus 4%, mostly too high (57)."}, "notes": ["The constants are the independent ones, in Voigt's notation, with x along a and y in the plane of a and b.", "The first three moduli are a polycrystal's, as Hill's means of Reuss's and Voigt's bounds, and they give the sound speeds and the Debye temperature. The hydrostatic bulk modulus is a single crystal's, in the limit of zero pressure. The minimum conductivity is Cahill's estimate of what vibrations alone would carry in the same solid fully disordered, at high temperature, and isn't the crystal's.", "An elastically stable crystal can still have unstable vibrations.", "The remaining notes are on the crystal's structure and ground state.", "The gap in r²SCAN is typically 20 to 30% too narrow, by our tests."], "structure": {"cell": {"a": 4.69, "c": 8.945}, "sites": [["Mg", "2a", 0, 0, 0], ["Zn", "4d", 0, 0.5, 0.25], ["Mo", "2b", 0, 0, 0.5], ["N", "8i", 0.23, 0.23, 0.3803]], "relaxed_in": "r²SCAN", "starting_structure": "a calculated one from the Alexandria database"}, "values": {"bulk_modulus_GPa": 150, "shear_modulus_GPa": 65.0, "young_modulus_GPa": 170, "poisson_ratio": 0.31, "elastically_stable": true, "elastic_constants_GPa": {"C11": 215, "C12": 120, "C13": 123, "C33": 191, "C44": 86.1, "C66": 89.3}, "density_g_per_cm3": 5.18, "hydrostatic_bulk_modulus_GPa": 150, "bulk_modulus_bounds_GPa": [150, 150], "shear_modulus_bounds_GPa": [60.7, 69.3], "universal_anisotropy_index": 0.7, "bulk_over_shear_modulus": 2.31, "young_moduli_along_x_y_z_GPa": [123, 123, 100], "linear_compressibilities_along_x_y_z_per_TPa": [2.02, 2.02, 2.63], "longitudinal_sound_speed_km_per_s": 6.76, "transverse_sound_speed_km_per_s": 3.54, "mean_sound_speed_km_per_s": 3.96, "debye_temperature_K": 511, "minimum_lattice_thermal_conductivity_W_per_m_K": 1.4}, "ground_state": {"method": "r²SCAN", "program": "dft", "energy_above_hull_meV_per_atom": 12, "magnetic_order": "none"}, "run_times": {"this_property": ["r²SCAN relaxation in a fixed cell for the elastic constants, 2 runs (8 atoms, 200 k-points, 5 steps): 10 to 12 s each on 16 vCPUs (AMD EPYC).", "r²SCAN relaxation in a fixed cell for the elastic constants, 2 runs (8 atoms, 200 k-points, 5 steps): 16 to 17 s each on 4 vCPUs (AMD EPYC).", "Together these used 8.1 vCPU-minutes."]}}